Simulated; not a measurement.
{"formula": "Hf2Cu2Zn15", "space_group": "R-3m", "property": "orbital make-up of the electronic states", "method": {"name": "r²SCAN, with Löwdin's projections of the states", "program": "our DFT code", "known_error": "In our tests on 61 crystals, our DFT code and VASP agreed within 0.05 eV on a centre and 1 point on a share nine times in ten, but another choice of orbitals often changes a share by 10 to 60% of itself, and typically moves a centre by 0.1 eV, or by 0.3 for an early metal's d and 0.7 for a metal's p."}, "notes": ["Our DFT code projects the states on free atoms' orbitals, made orthogonal by Löwdin's method, and our own script averages over energy, so counts and shares are approximate.", "A shell's centre is the mean energy of the middle 80% of its filled states, over all its element's atoms, and its marks are the means around their 10% and 90% points. Its count includes its share of the bonds, so a formally empty shell has one too.", "In our tests against measurement (in arXiv:1505.05245 and arXiv:2007.11150), r²SCAN put the d states of Zn and Cd 1.6 to 3.2 eV too high.", "Energies are from the Fermi level, and states are counted down to −12 eV, or −17 for Hf 5d and Zn 3d. A shell may have gaps between its marks, so its centre is a mean and needn't be a level. Weight in a distant band can pull a mark far out, and the centre too.", "Densities of states are of both spins, and are converged to about 5%, except beside narrow peaks and in dips. Those at the Fermi level are averaged over about 0.1 eV, so beside a steep edge they take in its tail.", "These states are calculated without spin–orbit coupling, which would split Hf 5d."], "caution": "Some of these results are doubtful; see the notes after them.", "structure": {"cell": {"a": 8.598, "c": 12.724}, "sites": [["Hf", "6c", 0, 0, 0.3327], ["Cu", "6c", 0, 0, 0.1024], ["Zn", "9d", 0.5, 0, 0.5], ["Zn", "18f", 0.2961, 0, 0], ["Zn", "18h", 0.1622, 0.8378, 0.4832]], "relaxed_in": "r²SCAN", "starting_structure": "a calculated one from the Alexandria database"}, "values": {"filled_shells": {"Hf 5d": {"electrons_per_atom": 3.8, "centre_eV": -2.06, "lower_mark_eV": -6.5, "upper_mark_eV": -0.4}, "Cu 3d": {"electrons_per_atom": 9.8, "centre_eV": -3.14, "lower_mark_eV": -4.0, "upper_mark_eV": -2.3}, "Zn 3d": {"electrons_per_atom": 10.0, "centre_eV": -7.91, "lower_mark_eV": -8.7, "upper_mark_eV": -7.2}}, "states_at_the_fermi_level_per_eV_per_atom": 0.25, "mean_states_per_eV_per_atom_in_ranges_from_the_fermi_level": {"−1.5 to 0 eV": 0.34, "−0.3 to 0 eV": 0.27, "0 to 0.3 eV": 0.21, "0 to 1.5 eV": 0.24}, "shares_at_the_fermi_level_percent": {"Hf 5d": 40, "Cu 3d": 3, "Zn 3d": 2, "the rest": 55}, "states_at_the_fermi_level_per_eV_per_atom_of_its_element": {"Hf 5d": 0.95, "Cu 3d": 0.064, "Zn 3d": 0.007}}, "ground_state": {"method": "r²SCAN", "program": "our DFT code", "energy_above_hull_meV_per_atom": 33, "magnetic_order": "none"}, "notes_on_the_results": {"notes": ["Within 1.5 eV of the Fermi level the density of states, per eV and atom and averaged over about 0.1 eV, is highest (0.41) at −1.25 eV. Within 1.5 eV of the Fermi level it is lowest (0.19) at +0.65 eV.", "The rest of the states lies in shells that aren't named, such as most elements' outer s, or in no orbital, as between the atoms. At the Fermi level it is so large that the named shells are a poor description. Most metals' empty p shells aren't projected on, so their neighbours' counts and shares take in part of that weight."]}, "run_times": {"this_property": ["Our DFT code, r²SCAN single point with density of states (19 atoms, 6×6×6 k-mesh, 10×10×10 k-mesh for the density of states): 49 s on 16 vCPUs (Intel Xeon)."]}}